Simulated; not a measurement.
{"formula": "Ni3IrB2", "space_group": "C2/m", "property": "Bader charges", "method": {"name": "r²SCAN, with Bader's analysis of the density", "program": "our DFT code", "known_error": "In our tests on over 100 crystals, our DFT code's and VASP's mean charges of an element differed by 0.01 e in the median, and by about 0.3 e at most, in perchlorates, where our DFT code's match a calculation with all the electrons."}, "notes": ["Sites are numbered by element in the order of the structure's list, and are given only where an element's atoms differ by 0.05 e or more.", "A Bader charge is not an oxidation state: in a salt it's usually smaller, and in an alloy it also counts how the atoms share the space.", "Our own script averages the atoms' charges, and gives any maximum of the density on a bond between two like atoms of a non-metal or metalloid to those atoms.", "Electrons between the atoms, as in an electride, count as an atom's unless the density has a maximum there.", "The values leave out spin–orbit coupling."], "caution": "The crystal's structure or ground state is in some doubt; see the notes after the results.", "structure": {"cell": {"a": 11.849, "b": 3.04, "c": 7.261, "beta": 112.28}, "sites": [["Ni", "4i", 0.0777, 0, 0.1969], ["Ni", "4i", 0.2087, 0, 0.577], ["Ni", "4i", 0.2959, 0, 0.9189], ["Ir", "4i", 0.4252, 0, 0.2982], ["B", "4i", 0.1116, 0, 0.9232], ["B", "4i", 0.3862, 0, 0.5834]], "relaxed_in": "r²SCAN", "starting_structure": "a calculated one from the Alexandria database"}, "values": {"mean_charges_e": {"Ni": 0.12, "Ir": -0.38, "B": 0.01}, "charges_of_unlike_sites_e": {"Ni1": 0.22, "Ni2": 0.06, "Ni3": 0.08}, "mean_basin_volumes_Å3": {"Ni": 10.2, "Ir": 16.1, "B": 6.8}}, "ground_state": {"method": "r²SCAN", "program": "our DFT code", "energy_above_hull_meV_per_atom": 48, "magnetic_order": "none"}, "notes_on_the_results": {"notes": ["The remaining notes are on the crystal's structure and ground state.", "Started from a learned potential's guess instead, DFT relaxes the crystal into another form, with space group C2/m and 10.15 Å³ per atom, which is 9 meV per atom lower, and which the energy above the hull doesn't count."]}, "run_times": {"this_property": ["Our DFT code, r²SCAN single point with Bader charges (12 atoms, 875 k-points): 34 s on 16 vCPUs (AMD EPYC)."]}}